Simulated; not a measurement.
{"formula": "NdAlO3", "space_group": "R-3c", "property": "relaxed structure and ground state", "method": {"name": "B3LYP", "program": "our DFT code", "in_general": "The crystal is relaxed with density functional theory in our DFT code, a plane-wave PAW code, using B3LYP, a hybrid functional that was fitted to molecules, with a fifth of exact exchange, with spin. DFT starts from a learned potential's guess (PET-MAD or PET-OMat) where that lies near the starting structure, and from the starting structure too where the guess goes far. A few collinear magnetic orders are tried wherever a moment survives, and the relaxation keeps the starting symmetry unless such an order lowers it. All this is at 0 K, for perfectly ordered crystals, without zero-point energy, spin–orbit coupling, a Hubbard U or long-range dispersion forces. Here r²SCAN relaxes each crystal first and searches its magnetic orders. B3LYP then relaxes it again on a coarser k-mesh, and its energy is corrected to the usual mesh by the change that r²SCAN shows between the two. In HSE06, where we tested it, that leaves an error of about 2 meV per atom in an insulator, and up to 20 in a metal. Where both functionals give a crystal no moments and a gap of over 0.15 eV, and r²SCAN shows that the coarser mesh displaces its structure, that is corrected in the same way.", "caveats": ["Holding 4f in the core can leave false steps in formation energy against La and Lu, which keep it in the valence. We haven't measured them in B3LYP. A frozen 4f shell overstates the lanthanides' contraction. In our r²SCAN tests against measured cells, insulators' volumes were typically 2% too large with Pr or Nd and 1 to 2% too small with Dy to Tm, against 0.5% too large with Y, La or Lu.", "Our PAW files hold the 4f electrons of Nd in the core, as those of a trivalent ion, so its 4f moments and levels are left out unless a method treats that shell by name."]}, "notes": ["Nd is calculated as trivalent, with its 4f electrons held in the core, so their moment and levels are left out. Its PAW file is pslibrary's, regenerated by Quantum ESPRESSO 7.5's atomic code with an added f projector that was set by agreement with VASP.", "Holding 4f in the core can leave false steps in formation energy against La and Lu, which keep it in the valence. We haven't measured them in B3LYP. A frozen 4f shell overstates the lanthanides' contraction. In our r²SCAN tests against measured cells, insulators' volumes were typically 2% too large with Pr or Nd and 1 to 2% too small with Dy to Tm, against 0.5% too large with Y, La or Lu."], "values": {"volume_Å3_per_atom": 10.85, "density_g_per_cm3": 6.71, "formation_energy_eV_per_atom": -3.559, "band_gap_eV": 6.24, "least_direct_gap_eV": 6.28, "magnetic_order_without_4f_moments": "none"}, "structure": {"cell": {"a": 5.377, "c": 13.004}, "sites": [["Nd", "6a", 0, 0, 0.25], ["Al", "6b", 0, 0, 0], ["O", "18e", 0.4479, 0, 0.25]], "relaxed_in": "B3LYP", "starting_structure": "a calculated one from the Materials Project", "before_relaxation": {"space_group": "R-3c", "cell": {"a": 5.331, "c": 12.89}, "sites": [["Nd", "6a", 0, 0, 0.25], ["Al", "6b", 0, 0, 0], ["O", "18e", 0.4509, 0, 0.25]]}}, "notes_on_the_results": {"notes": ["Relaxed NdAlO₃: space group R-3c, 10 atoms in the primitive cell, 10.85 Å³ per atom, 6.71 g/cm³", "Neighbours: Nd has 12 O (3 at 2.41, 6 at 2.68 and 3 at 2.97 Å) [distorted NdO₁₂ cuboctahedron]. Al has 6 O at 1.91 Å [AlO₆ octahedron]. O has 2 Al at 1.91 Å (163° apart) and 4 Nd (1 at 2.41, 2 at 2.68 and 1 at 2.97 Å). The shortest Nd–Al distance is 3.25 Å, Nd–Nd 3.79 Å and Al–Al 3.79 Å.", "Formation energy: −3.559 eV per atom, from double hcp Nd (space group P6_3/mmc), fcc Al (space group Fm-3m) and O₂ molecules.", "Magnetism: no moments. Nd's 4f moment is left out, since its 4f electrons are held in the core.", "r²SCAN had relaxed the crystal to 10.61 Å³ per atom.", "Band gap (B3LYP): 6.24 eV, indirect, from the zone-boundary point k = (0, 0.5, 1) to Γ. The least direct gap is 6.28 eV, at Γ. On this structure r²SCAN's gap is 4.84 eV, and its least direct gap is 4.87 eV. Here k is in the reciprocal axes of the conventional cell."]}, "run_times": {"this_calculation": ["Our DFT code, r²SCAN single point, 4 runs (10 atoms): from 1 s (3×3×3 k-mesh) to 7 s (108 k-points, spin-polarised) on 4 vCPUs (AMD EPYC), summing to 15 s.", "Our DFT code, r²SCAN relaxation (10 atoms, 108 k-points, 6 steps): 8 s on 4 vCPUs (AMD EPYC).", "Our DFT code, B3LYP relaxation (10 atoms, 3×3×3 k-mesh, 6 steps): 21 s on 16 vCPUs (AMD EPYC).", "Our DFT code, r²SCAN single point with band energies, 2 runs (10 atoms, 108 k-points): 3 s (bands at 8 k-points) and 4 s (bands at 66 k-points) on 4 vCPUs (AMD EPYC).", "Our DFT code, B3LYP single point with band energies (10 atoms, 4×4×4 k-mesh, bands at 1 k-point): 10 s on 16 vCPUs (AMD EPYC).", "Together these used 10 vCPU-minutes."]}}